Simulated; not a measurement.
{"formula": "Ca3Ru4Si4", "space_group": "I-43m", "property": "Bader charges", "method": {"name": "r²SCAN, with Bader's analysis of the density", "program": "our DFT code", "known_error": "In our tests on over 100 crystals, our DFT code's and VASP's mean charges of an element differed by 0.01 e in the median, and by about 0.3 e at most, in perchlorates, where our DFT code's match a calculation with all the electrons."}, "notes": ["A Bader charge is not an oxidation state: in a salt it's usually smaller, and in an alloy it also counts how the atoms share the space.", "Our own script averages the atoms' charges, and gives any maximum of the density on a bond between two like atoms of a non-metal or metalloid to those atoms.", "Electrons between the atoms, as in an electride, count as an atom's unless the density has a maximum there."], "values": {"mean_charges_e": {"Ca": 1.4, "Ru": -1.21, "Si": 0.16}, "mean_basin_volumes_Å3": {"Ca": 13.7, "Ru": 22.4, "Si": 18.1}}, "structure": {"cell": {"a": 7.407}, "sites": [["Ca", "6b", 0, 0.5, 0.5], ["Ru", "8c", 0.1371, 0.1371, 0.1371], ["Si", "8c", 0.3194, 0.3194, 0.3194]], "relaxed_in": "r²SCAN", "starting_structure": "a calculated one from the Alexandria database"}, "ground_state": {"method": "r²SCAN", "program": "our DFT code", "energy_above_hull_meV_per_atom": 39, "magnetic_order": "none"}, "run_times": {"this_property": ["Our DFT code, r²SCAN single point with Bader charges (11 atoms, 8×8×8 k-mesh): 31 s on 4 vCPUs (AMD EPYC)."]}}